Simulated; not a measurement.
{"formula": "Ba3Rh", "space_group": "Cmcm", "property": "orbital make-up of the electronic states", "method": {"name": "r²SCAN+rVV10, with Löwdin's projections of the states", "program": "our DFT code", "known_error": "In our tests on 61 crystals, our DFT code and VASP agreed within 0.05 eV on a centre and 1 point on a share nine times in ten, but another choice of orbitals often changes a share by 10 to 60% of itself, and typically moves a centre by 0.1 eV, or by 0.3 for an early metal's d and 0.7 for a metal's p."}, "notes": ["Our DFT code projects the states on free atoms' orbitals, made orthogonal by Löwdin's method, and our own script averages over energy, so counts and shares are approximate."], "caution": "Some of these results are doubtful; see the notes after them.", "values": {"filled_shells": null, "shares_at_the_fermi_level_percent": null}, "structure": {"cell": {"a": 4.306, "b": 14.61, "c": 10.69}, "sites": [["Ba", "4c", 0, 0.0998, 0.25], ["Ba", "8f", 0, 0.3508, 0.0784], ["Rh", "4c", 0, 0.7435, 0.25]], "relaxed_in": "r²SCAN+rVV10", "starting_structure": "a calculated one from the Open Quantum Materials Database"}, "ground_state": {"method": "r²SCAN+rVV10", "program": "our DFT code", "energy_above_hull_meV_per_atom": 42, "magnetic_order": "ferromagnetic"}, "notes_on_the_results": {"notes": ["A run for this analysis departs from the ground state's: a moment differs by 0.17 μB. So one of the two isn't converged, or they are in different states. For that reason its figures, which follow, don't count as the crystal's values. Filled states per atom, of the shells that this analysis covers, with their centre, and in brackets their mean energies around the 10% and the 90% mark: Ba 5p, 6.0 electrons at −14.13 eV (−14.58 to −13.83); Rh 4d, 9.0 electrons at −1.74 eV (−2.03 to −1.46). Energies are from the Fermi level, and states are counted down to −12 eV, or −17 for Ba 5p. A shell may have gaps between its marks, and a little weight in a distant band can pull either one far out.", "A run for this analysis departs from the ground state's: a moment differs by 0.17 μB. So one of the two isn't converged, or they are in different states. For that reason its figures, which follow, don't count as the crystal's values. States at the Fermi level, per eV and per atom of each element: Ba 5d 0.713 and Rh 4d 0.232. So the states there are 72% Ba 5d, 8% Rh 4d and 20% in other orbitals. The d shell of Ba is wide enough to take in part of its neighbours' states, so its share can be too high. All the states, of both spins, per eV and atom: 0.739 at the Fermi level. Below it they average 0.896 over 0.3 eV and 0.691 over 1.5 eV, and above it 0.828 and 1.235. Within 1.5 eV of the Fermi level, and averaged over about 0.1 eV, that density is highest (2.44) at the lower end of that range. It is lowest (0.093) at −1.15 eV.", "The remaining notes are on the crystal's structure and ground state.", "The crystal lies 42 meV per atom above another structure of this formula, one built by analogy with a form of RhBr₃, in space group C2/m.", "DFT often gives a metal weak moments that the real one lacks, so this one's may not be real."]}, "run_times": {"this_property": ["Our DFT code, r²SCAN+rVV10 single point with density of states, 4 runs (8 atoms, 1,536-point k-mesh for the density of states, spin-polarised): from 2.6 min to 4.5 min (both of those: 845 k-points) on 16 vCPUs, summing to 13 min.", "Of these, the runs added for the analysis of the shells (methods run: r²SCAN+rVV10) used 1.9 vCPU-hours.", "Of these, the runs added for the analysis of the Fermi level (methods run: r²SCAN+rVV10) used 94 vCPU-minutes.", "A calculation may also rest on runs that weren't added for it."]}}